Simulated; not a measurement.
{"formula": "BaCuSnAs2", "space_group": "C2/m", "property": "optical response and colour of a metal", "method": {"name": "r²SCAN+rVV10", "program": "dft", "known_error": "In our tests on 21 metals, its reflectance near 633 nm missed the measured one by 4 percentage points in the median, but by 19 to 28 in copper, TiN and AuAl₂, and in an earlier test by 38 in VN."}, "notes": ["The spectrum is that of independent particles, without local fields or spin–orbit coupling. The free electrons' damping isn't calculated, but taken as 0.1 eV. The transitions between bands are smeared by 0.1 eV, and their lifetimes, which would smooth peaks and dips, are left out.", "A reflectance is a flat surface's at normal incidence, and the colour is that of its mirror reflection in daylight. They and ε are means over polarisations. The film is free-standing and has that mean ε, and the sunlight is AM1.5G. The sphere is far smaller than the wavelength, and a value for a range is a mean over photon energy.", "r²SCAN+rVV10 puts the filled d bands of Cu too high, so any transitions from them begin too low, in a true metal by some tenths of an eV.", "The lowest plasmon is taken as the first energy at which ε₁ rises through zero with an ε₂ under 2, or under 5 if that zero is sharp. The strongest peak of energy loss can lie far higher. Over 8 eV ε₁ often grazes zero, so the plasmon can be many eV wide, and another zero could have counted. Its energy hasn't been tested against measurement."], "values": {"unscreened_plasma_energy_of_free_electrons_eV": 2.38, "least_unscreened_plasma_energy_over_polarisations_eV": 1.85, "polarisation_of_plasmon_and_onset": "in the direction in which the crystal conducts best", "lowest_plasmon_eV": 12.7, "interband_onset_eV": null, "reflectance_percent": {"450 nm": 42, "550 nm": 43, "633 nm": 40, "650 nm": 39}, "permittivity_at_633_nm": {"ε1": 12, "ε2": 13}, "interband_ε2": {"0.5 eV": 31, "0.75 eV": 14, "1 eV": 8.6, "1.25 eV": 9.1, "1.5 eV": 6.2, "2 eV": 13, "3 eV": 14, "5 eV": 9.7}, "colour_CIELAB": {"L*": 71, "a*": -2, "b*": 0, "C*": 2}, "sunlight_absorbed_by_an_opaque_piece_percent": 59, "daylight_through_a_10_nm_film_percent": 30, "width_of_hyperbolic_range_eV": 0.0, "absorption_of_a_small_sphere_in_water_um2_per_um3": {"400 to 700 nm": 10, "700 to 1350 nm": 6.5}, "mean_interband_ε2_from_800_to_2500_nm": 12}, "structure": {"cell": {"a": 13.235, "b": 4.136, "c": 9.493, "beta": 105.97}, "sites": [["Ba", "4i", 0.1146, 0, 0.2346], ["Cu", "4i", 0.1979, 0, 0.9068], ["Sn", "4i", 0.4264, 0, 0.3431], ["As", "4i", 0.1915, 0, 0.6249], ["As", "4i", 0.3843, 0, 0.0375]], "relaxed_in": "r²SCAN+rVV10", "starting_structure": "a calculated one from the Alexandria database"}, "ground_state": {"method": "r²SCAN+rVV10", "program": "dft", "energy_above_hull_meV_per_atom": 75, "magnetic_order": "none"}, "notes_on_the_results": {"notes": ["The free electrons' plasma energy is 2.38 eV (2.9 along b, 2.2 at 27° from c and 1.9 at 43° from a). The plasmon is given for light polarised in the direction in which the crystal conducts best. That polarisation's ε₁ first rises through zero at 0.94 eV, but with an ε₂ of 7.2 that is too damped to count as a plasmon. The lowest zero that is sharp, or has little loss, is the plasmon at 12.70 eV.", "Up to 8 eV, the mean ε₂ of the transitions between bands has a local peak of 15 at 3.8 eV. For light polarised in the direction in which the crystal conducts best, the ε₂ of the transitions between bands is already over 1 at 0.3 eV, the lowest energy that is looked at, so no onset is given. A clear window, in which it stays under 1 just above the plasmon, is looked for only where the plasmon lies under 5 eV.", "At 633 nm, by axis, ε is 8.7 + 8.2i at 3° from a, 13 + 5.5i along b and 16 + 24i nearly perpendicular to the ab plane. Depending on the polarisation, the reflectance runs from 34 to 52%, a contrast of 18 points.", "Between 0.5 and 5 eV, a small sphere of it in water absorbs with its most prominent peak at 1.10 eV, where its cross-section for each volume is 8.1 μm² per μm³ and ε is −1.3 + 9.1i for the polarisation that absorbs most. By 5 eV that cross-section has risen further, to 54. The sphere's plasmon needs ε₁ near −3.5 and a small ε₂.", "From 3.91 eV to 4.90 eV, ε₁ is negative for one polarisation and positive for another, and that is the widest of several such stretches. But to count as hyperbolic it has to be larger in size than ε₂ in both, and no such range is 0.05 eV wide. Within that stretch it comes nearest at 4.14 eV, where ε is −1.9 + 15i along b and 1.5 + 12i nearly perpendicular to the bc plane."]}, "run_times": {"this_property": ["r²SCAN+rVV10 single point with independent-particle optics (10 atoms, 288 k-points, 144-point k-mesh for the optics, 154 bands, k·p interpolation between the k-points): 1.8 min on 16 vCPUs (Intel Xeon)."]}}